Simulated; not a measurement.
{"formula": "Rb2SiF6", "space_group": "Fm-3m", "property": "spin–orbit splittings at the band edges", "method": {"name": "r²SCAN with spin–orbit coupling", "program": "dft", "known_error": "In our tests on 11 semiconductors with no atom heavier than tellurium, r²SCAN's split-off energies were typically 5% under the measured ones (in Carrier and Wei, arXiv:cond-mat/0403409), while its gaps are usually too narrow, and its spin splittings have had only one test against measurement (Sakano et al., arXiv:1205.3005)."}, "notes": ["The bands, and so the gap, were made self-consistent with spin–orbit coupling, with no atom moved.", "The crystal has an inversion, which with time reversal keeps every level twofold, so no band's spins are split.", "The remaining notes are on the crystal's structure and ground state.", "The gap of a halide in r²SCAN is typically 25 to 35% too narrow, by our tests."], "structure": {"cell": {"a": 8.406}, "sites": [["Rb", "8c", 0.25, 0.25, 0.25], ["Si", "4a", 0, 0, 0], ["F", "24e", 0.202, 0, 0]], "relaxed_in": "r²SCAN", "starting_structure": "a calculated one from the Materials Project"}, "values": {"r²SCAN_gap_without_the_coupling_eV": 8.28, "r²SCAN_gap_with_the_coupling_eV": 8.27, "valence_top_at": "Γ", "conduction_bottom_at": "Γ", "valence_split_off_energy_eV": 0.033, "valence_spin_splitting_meV": 0, "valence_spin_splitting_coefficient_α_eV_Å": 0, "conduction_spin_splitting_meV": 0, "conduction_spin_splitting_coefficient_α_eV_Å": 0}, "ground_state": {"method": "r²SCAN", "program": "dft", "energy_above_hull_meV_per_atom": 0, "magnetic_order": "none"}, "notes_on_the_results": {"notes": ["Without the coupling, the valence edge at Γ is a threefold level. With it, the edge there is fourfold, counting spins, and a twofold level lies 33 meV lower, which is the split-off energy.", "Without the coupling, the conduction edge isn't a threefold level that lies clear of the other bands, so it gets no split-off energy."]}, "run_times": {"this_property": ["r²SCAN+SOC single point with band energies (9 atoms, 4×4×4 k-mesh, with a search for the band edges over many further k-points): 6 s on 16 vCPUs (AMD EPYC)."]}}